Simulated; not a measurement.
{"formula": "Sr2Ga5Ge3", "space_group": "P-4m2", "property": "electric field gradients and quadrupole couplings", "method": {"name": "r²SCAN", "program": "dft", "known_error": "In our tests on 74 crystals, 83 quadrupole couplings of various elements lay typically 10% from the measured ones, and within 25% four times in five, though small ones can be far off."}, "notes": ["The gradients are for atoms at rest. Vzz is the tensor's principal value of largest size. A coupling is the size of eQVzz/h, for the isotope's tabulated quadrupole moment Q (Stone, IAEA, INDC(NDS)-0833, 2021). A site's number counts its element's sites in the structure's order."], "caution": "Some of these results are doubtful; see the notes after them.", "values": {"sites": {"Sr": {"Vzz_1e21_V_per_m2": -0.08, "asymmetry": 0.58, "isotope": "87Sr", "quadrupole_coupling_size_MHz": 0.624, "highest_NQR_line_MHz": 0.101}, "Ga1": {"Vzz_1e21_V_per_m2": -6.1, "asymmetry": 0.0, "Vzz_axis": "along c", "isotope": "69Ga", "quadrupole_coupling_size_MHz": 25.2, "highest_NQR_line_MHz": 12.6}, "Ga2": {"Vzz_1e21_V_per_m2": -6.44, "asymmetry": 0.0, "Vzz_axis": "along c", "isotope": "69Ga", "quadrupole_coupling_size_MHz": 26.6, "highest_NQR_line_MHz": 13.3}, "Ga3": {"Vzz_1e21_V_per_m2": -3.69, "asymmetry": 0.0, "Vzz_axis": "along c", "isotope": "69Ga", "quadrupole_coupling_size_MHz": 15.2, "highest_NQR_line_MHz": 7.62}, "Ga4": {"Vzz_1e21_V_per_m2": 0.87, "asymmetry": 0.14, "Vzz_axis": "along c (towards a neighbouring Ge)", "isotope": "69Ga", "quadrupole_coupling_size_MHz": 3.6, "highest_NQR_line_MHz": 1.8}, "Ge1": {"Vzz_1e21_V_per_m2": -10.0, "asymmetry": 0.0, "isotope": "73Ge", "quadrupole_coupling_size_MHz": 47.5, "highest_NQR_line_MHz": 7.91}, "Ge2": {"Vzz_1e21_V_per_m2": 5.41, "asymmetry": 0.55, "isotope": "73Ge", "quadrupole_coupling_size_MHz": 25.6, "highest_NQR_line_MHz": 4.17}}}, "structure": {"cell": {"a": 4.672, "c": 9.964}, "sites": [["Sr", "2g", 0, 0.5, 0.2469], ["Ga", "1a", 0, 0, 0], ["Ga", "1b", 0.5, 0.5, 0], ["Ga", "1c", 0.5, 0.5, 0.5], ["Ga", "2g", 0, 0.5, 0.8748], ["Ge", "1d", 0, 0, 0.5], ["Ge", "2g", 0, 0.5, 0.6203]], "relaxed_in": "r²SCAN", "starting_structure": "a calculated one from the Alexandria database"}, "ground_state": {"method": "r²SCAN", "program": "dft", "energy_above_hull_meV_per_atom": 85, "magnetic_order": "none"}, "notes_on_the_results": {"notes": ["At Ga4, a coarser mesh of k-points changes the gradient by 7%.", "By Löwdin's projections, Ga1's p orbital along the axis of Vzz holds 0.79 electrons, and the two across it 0.61 each on average; Ga2's p orbital along the axis of Vzz holds 0.80 electrons, and the two across it 0.61 each on average; Ga3's p orbital along the axis of Vzz holds 0.74 electrons, and the two across it 0.60 each on average. These counts move charge from anions to cations, so they compare only between sites with like neighbours, and to about 0.03 electron. In our tests an imbalance of under 0.2 electron followed the gradient poorly.", "At Sr, Ge1 and Ge2, a coarser mesh of k-points may change the gradient by up to a quarter, or by 0.04 × 10²¹ V/m² where it is small."]}, "run_times": {"this_property": ["r²SCAN single point with electric field gradients, 2 runs (10 atoms): 15 s (968 k-points) and 28 s (1,960 k-points) on 16 vCPUs.", "r²SCAN single point (10 atoms, 432 k-points): 34 s on 4 vCPUs (AMD EPYC).", "Together these used 14 vCPU-minutes."]}}